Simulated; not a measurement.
{"formula": "Ca6Ag16N", "space_group": "Im-3m", "property": "surface energy and work function", "of": {"face": "(2 1 1)", "terminations": ["half a plane of Ag, with Ca2Ag2 at 0.61 Å beneath it as cut", "half a plane of Ag, with Ag at 0.16 Å beneath it as cut"]}, "method": {"name": "r²SCAN on a slab", "program": "dft", "known_error": "In our r²SCAN tests, work functions were 0.2 eV too low on average and up to 0.7 (37 faces of 16 crystals), and five elements' mean surface energies within 21% of measurement; compounds' are untested."}, "notes": ["The surface stress is rough: in our test on one face of a metal, it went from 0.8 to 1.9 N/m with the mesh and the thickness.", "The cut leaves half of one plane on each side, and a face that ends in a whole plane can have very different values.", "The cut breaks 29.0 Ca–Ag (3.20 to 3.51 Å), 17.1 Ag–Ag (2.79 to 3.00 Å) and 0.9 Ca–N (2.50 Å) bonds per nm², for the two new faces together.", "The slab's two sides differ, so its energy and stress are their means, and any pair of numbers is in the order of the terminations.", "The slab is bare and stoichiometric. A learned potential (PET-OMat) chose its cut and starting positions, from which r²SCAN relaxed it, with its middle held. A reconstruction may have been missed, and no other thickness was tried."], "structure": {"cell": {"a": 9.782}, "sites": [["Ca", "12e", 0.2553, 0, 0], ["Ag", "8c", 0.25, 0.25, 0.25], ["Ag", "24h", 0, 0.3467, 0.3467], ["N", "2a", 0, 0, 0]], "relaxed_in": "r²SCAN", "starting_structure": "a measured one from the Crystallography Open Database", "slab": {"atoms": 69, "thickness_A": 12.0, "surface_cell": {"a": 8.47, "b": 13.83, "gamma": 90.0}}}, "values": {"mean_surface_energy_J_per_m2": 0.9, "work_function_eV": [3.25, 3.35], "mean_tensile_surface_stress_averaged_over_directions_N_per_m": 0.6, "outer_atoms_move_out_from_slab_middle_A": [{"Ag": -0.13}, {"Ag": -0.13}]}, "ground_state": {"method": "r²SCAN", "program": "dft", "energy_above_hull_meV_per_atom": 0, "magnetic_order": "none"}, "notes_on_the_results": {"notes": ["Another cut of this face gives 0.9 J/m², as the mean of its two sides.", "Another cut of this face gives 0.91 J/m²."]}, "run_times": {"this_property": ["The learned potential PET-OMat, first guess at the structure, which DFT may not use (23 atoms): 10 s on 4 vCPUs (AMD EPYC).", "The learned potential PET-OMat, screening and relaxations of candidate slabs, 4 runs: from 37 s (at most 112 atoms, 1 face) to 2.3 min (at most 112 atoms, 6 faces) on 16 vCPUs, summing to 4.6 min.", "r²SCAN relaxation in a fixed cell, 9 runs (cell with vacuum, 4 steps): from 54 s (46 atoms, 25 k-points) to 4.1 min (69 atoms, 15 k-points) on 16 vCPUs (AMD EPYC), summing to 18 min.", "r²SCAN single point, 12 runs: from 60 s (23 atoms, 504 k-points) to 4.2 min (69 atoms, 28 k-points, cell with vacuum) on 16 vCPUs (AMD EPYC), summing to 29 min.", "Together these used 14 vCPU-hours.", "These runs were for 9 cuts of its faces together."]}}